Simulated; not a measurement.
{"formula": "Y3Rh2PdSn3", "space_group": "P-62m", "property": "Mössbauer parameters", "of": {"nucleus": "119Sn"}, "method": {"name": "r²SCAN", "program": "dft", "known_error": "In our tests its isomer shifts missed 27 measured ones by 0.12 mm/s on average, and its splittings were typically a quarter off, and too large for tin(II)."}, "notes": ["The parameters are for atoms at rest. Velocities are for the γ ray of 23.87 keV. The splitting has the sign of eQVzz, for the excited level's tabulated quadrupole moment Q of −132 mb (Stone, IAEA, INDC(NDS)-0833, 2021).", "The isomer shift is against CaSnO₃ or SnO₂, from the density at the nucleus by a straight line that is fitted to the measured shifts of 27 sites. How well it ranks similar crystals hasn't been tested.", "Spin–orbit coupling is left out, which can move the gradients at and beside Sn. In our tests it moved some heavy elements' by next to nothing, and Bi's in Bi₂Se₃ by over half."], "values": {"sites": {"Sn": {"isomer_shift_mm_per_s": 1.73, "quadrupole_splitting_mm_per_s": 1.15, "Vzz_1e21_V_per_m2": -13.8, "asymmetry": 0.19, "Vzz_axis": "at right angles to c"}}}, "structure": {"cell": {"a": 7.597, "c": 3.81}, "sites": [["Y", "3f", 0.405, 0, 0], ["Rh", "2d", "1/3", "2/3", 0.5], ["Pd", "1a", 0, 0, 0], ["Sn", "3g", 0.7328, 0, 0.5]], "relaxed_in": "r²SCAN", "starting_structure": "a calculated one from the Open Quantum Materials Database"}, "ground_state": {"method": "r²SCAN", "program": "dft", "energy_above_hull_meV_per_atom": 22, "magnetic_order": "none"}, "notes_on_the_results": {"notes": ["By Löwdin's projections, Sn's valence shell holds 1.34 s and 2.95 p electrons, of which the p orbital along the axis of Vzz holds 1.09 electrons, and the two across it 0.93 each on average. These counts move charge from anions to cations, so they compare only between sites with like neighbours, and to about 0.03 electron. In our tests an imbalance of under 0.2 electron followed the gradient poorly. In a few test crystals an s electron was worth about +3.6 mm/s of shift, and a p electron −0.4."]}, "run_times": {"this_property": ["r²SCAN single point with electric field gradients (9 atoms, 2,541 k-points): 18 s on 16 vCPUs (AMD EPYC).", "r²SCAN single point with electric field gradients (9 atoms, 1,377 k-points): 35 s on 4 vCPUs (AMD EPYC).", "r²SCAN single point (9 atoms, 637 k-points): 34 s on 4 vCPUs (AMD EPYC).", "Together these used 9.4 vCPU-minutes."]}}